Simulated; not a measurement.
{"formula": "KErO2", "space_group": "R-3m", "property": "Bader charges", "method": {"name": "r²SCAN, with Bader's analysis of the density", "program": "our DFT code", "known_error": "In our tests on ten compounds of lanthanides with 4f in the core, our DFT code's charge on the lanthanide was 0.03 to 0.08 e higher than VASP's, and no other element's differed by more."}, "notes": ["A Bader charge is not an oxidation state: in a salt it's usually smaller, and in an alloy it also counts how the atoms share the space.", "Our own script averages the atoms' charges, and gives any maximum of the density on a bond between two like atoms of a non-metal or metalloid to those atoms.", "The remaining notes are on the crystal's structure and ground state.", "Er is calculated as trivalent, with its 4f electrons held in the core, so their moment and levels are left out. Its PAW file is pslibrary's, regenerated with an added f projector that was set by agreement with VASP.", "The gap in r²SCAN is usually too narrow, but the 4f levels that are left out, above all Pr's and Tb's, can really lie inside a wide gap, and make the real one narrower still."], "caution": "The crystal's structure or ground state is in some doubt; see the notes after the results.", "values": {"mean_charges_e": {"K": 0.81, "Er": 2.12, "O": -1.46}, "mean_basin_volumes_Å3": {"K": 18.2, "Er": 13.0, "O": 15.5}}, "structure": {"cell": {"a": 3.409, "c": 18.545}, "sites": [["K", "3a", 0, 0, 0], ["Er", "3b", 0, 0, 0.5], ["O", "6c", 0, 0, 0.2282]], "relaxed_in": "r²SCAN", "starting_structure": "a calculated one from the Materials Project"}, "ground_state": {"method": "r²SCAN", "program": "our DFT code", "energy_above_hull_meV_per_atom": 0, "magnetic_order_without_4f_moments": "none"}, "notes_on_the_results": {"notes": ["The remaining notes are on the crystal's structure and ground state.", "Learned potentials relaxed some other structures of this formula and put them higher, and DFT didn't calculate them, so one may still be lower."]}, "run_times": {"this_property": ["Our DFT code, r²SCAN single point with Bader charges (4 atoms, 722 k-points): 6 s on 4 vCPUs (AMD EPYC)."]}}